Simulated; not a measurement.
{"formula": "PrTi2Al20", "space_group": "Fd-3m", "property": "surface energy and work function", "of": {"face": "(1 1 0)", "termination": "half a plane of TiAl, with 2 Al at 0.18 Å beneath it as cut"}, "method": {"name": "r²SCAN on a slab", "program": "our DFT code", "known_error": "In our r²SCAN tests, work functions were 0.2 eV too low on average and up to 0.7 (37 faces of 16 crystals), and five elements' mean surface energies within 21% of measurement; compounds' are untested."}, "notes": ["The surface stress is rough: in our test on one face of a metal, it went from 0.8 to 1.9 N/m with the mesh and the thickness.", "The cut leaves half of one plane on each side, and a face that ends in a whole plane can have very different values.", "The slab is bare and stoichiometric. A learned potential (PET-OMat) chose its cut and starting positions, from which r²SCAN relaxed it. A reconstruction may have been missed, and no other thickness was tried.", "The remaining notes are on the crystal's structure and ground state.", "Pr is calculated as trivalent, with its 4f electrons held in the core, so their moment and levels are left out. Its PAW file is pslibrary's, regenerated with an added f projector that was set by agreement with VASP."], "structure": {"origin_choice": 2, "cell": {"a": 14.631}, "sites": [["Pr", "8a", 0.125, 0.125, 0.125], ["Ti", "16d", 0.5, 0.5, 0.5], ["Al", "16c", 0, 0, 0], ["Al", "48f", 0.4869, 0.125, 0.125], ["Al", "96g", 0.059, 0.059, 0.3261]], "relaxed_in": "r²SCAN", "starting_structure": "a measured one from the Crystallography Open Database", "slab": {"atoms": 92, "thickness_A": 10.3, "surface_cell": {"a": 10.35, "b": 14.63, "gamma": 90.0}}}, "values": {"surface_energy_J_per_m2": 1.39, "work_function_eV": 4.11, "tensile_surface_stress_averaged_over_directions_N_per_m": 2.0, "outer_atoms_move_out_from_slab_middle_A": {"Ti": 0.0, "Al": -0.39}}, "ground_state": {"method": "r²SCAN", "program": "our DFT code", "energy_above_hull_meV_per_atom": 1, "magnetic_order_without_4f_moments": "none"}, "notes_on_the_results": {"notes": ["The cut breaks 37.0 Al–Al (2.72 to 3.13 Å), 7.9 Ti–Al (2.59 to 2.82 Å) and 6.6 Pr–Al (3.17 to 3.24 Å) bonds per nm², for the two new faces together.", "Another cut of this face gives 1.34 J/m²."]}, "run_times": {"this_property": ["The learned potential PET-OMat, first guess at the structure, which DFT may not use (46 atoms): 14 s on 4 vCPUs (AMD EPYC).", "The learned potential PET-OMat, screening and relaxations of candidate slabs, 4 runs: from 67 s (at most 112 atoms, 1 face) to 4.1 min (at most 200 atoms, 4 faces) on 16 vCPUs (AMD EPYC), summing to 8.8 min.", "Our DFT code, r²SCAN relaxation in a fixed cell, 6 runs (92 atoms, cell with vacuum): from 39 s (16 k-points, 5 steps) to 4.2 min (12 k-points, 6 steps) on 16 vCPUs, summing to 15 min.", "Our DFT code, r²SCAN single point, 9 runs: from 38 s (46 atoms, 324 k-points) to 3.0 min (92 atoms, 36 k-points, cell with vacuum) on 16 vCPUs, summing to 17 min.", "Together these used 11 vCPU-hours.", "These runs were for 6 cuts of its faces together."]}}